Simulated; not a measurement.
{"formula": "Sc7Al", "space_group": "Fm-3m", "property": "optical response and colour of a metal", "method": {"name": "r²SCAN", "program": "dft", "known_error": "In our tests on 21 metals, its reflectance near 633 nm missed the measured one by 4 percentage points in the median, but by 19 to 28 in copper, TiN and AuAl₂, and in an earlier test by 38 in VN."}, "notes": ["The spectrum is that of independent particles, without local fields or spin–orbit coupling. The free electrons' damping isn't calculated, but taken as 0.1 eV. The transitions between bands are smeared by 0.1 eV, and their lifetimes, which would smooth peaks and dips, are left out.", "A reflectance is a flat surface's at normal incidence, and the colour is that of its mirror reflection in daylight. They and ε are means over polarisations. The film is free-standing and has that mean ε, and the sunlight is AM1.5G. The sphere is far smaller than the wavelength, and a value for a range is a mean over photon energy. The dip is the lowest clear local minimum from 390 to 750 nm, and its place is only rough.", "The lowest plasmon is taken as the first energy at which ε₁ rises through zero with an ε₂ under 2, or under 5 if that zero is sharp. The strongest peak of energy loss can lie far higher. Over 8 eV ε₁ often grazes zero, so the plasmon can be many eV wide, and another zero could have counted. Its energy hasn't been tested against measurement."], "values": {"unscreened_plasma_energy_of_free_electrons_eV": 2.51, "lowest_plasmon_eV": 13.19, "interband_onset_eV": null, "reflectance_percent": {"450 nm": 42, "550 nm": 54, "633 nm": 62, "650 nm": 64}, "permittivity_at_633_nm": {"ε1": -7.7, "ε2": 12}, "dip_in_reflectance": {"wavelength_nm": 460, "reflectance_percent": 41}, "interband_ε2": {"0.5 eV": 91, "0.75 eV": 65, "1 eV": 40, "1.25 eV": 31, "1.5 eV": 22, "2 eV": 11, "3 eV": 9.7, "5 eV": 4.9}, "plasmonic_quality_−ε1/ε2_at_633_nm": 0.65, "colour_CIELAB": {"L*": 78, "a*": 1, "b*": 11, "C*": 12}, "sunlight_absorbed_by_an_opaque_piece_percent": 39, "daylight_through_a_10_nm_film_percent": 37, "absorption_of_a_small_sphere_in_water_um2_per_um3": {"400 to 700 nm": 25, "700 to 1350 nm": 5.3}, "mean_interband_ε2_from_800_to_2500_nm": 47}, "structure": {"cell": {"a": 9.093}, "sites": [["Sc", "4a", 0, 0, 0], ["Sc", "24d", 0, 0.25, 0.25], ["Al", "4b", 0.5, 0.5, 0.5]], "relaxed_in": "r²SCAN", "starting_structure": "a calculated one from the Alexandria database"}, "ground_state": {"method": "r²SCAN", "program": "dft", "energy_above_hull_meV_per_atom": 110, "magnetic_order": "none"}, "notes_on_the_results": {"notes": ["The mean ε₁ first rises through zero at 0.27 eV, but with an ε₂ of 112 that is too damped to count as a plasmon. The lowest zero that is sharp, or has little loss, is the plasmon at 13.19 eV.", "Up to 8 eV, the mean ε₂ of the transitions between bands has a local peak of 7.8 at 6.1 eV. It is already over 1 at 0.3 eV, the lowest energy that is looked at, so no onset is given. A clear window, in which it stays under 1 just above the plasmon, is looked for only where the plasmon lies under 5 eV.", "The absorption of a small sphere of it in water has no strong, clear peak between 0.5 and 5 eV, but rises to 99 μm² per μm³ by 5 eV. The sphere's plasmon needs ε₁ near −3.5 and a small ε₂."]}, "run_times": {"this_property": ["r²SCAN single point with independent-particle optics (8 atoms, 7×7×7 k-mesh, 130 bands, k·p interpolation between the k-points): 64 s on 4 vCPUs (Intel Xeon)."]}}